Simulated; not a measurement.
{"material": "amorphous Ge₄₇As₈Se₄₅", "nominal_atomic_percent": {"As": 8.0, "Ge": 47.0, "Se": 45.0}, "how_its_cells_were_made": "A learned potential (a NEP) cooled 6 melts of about 100 atoms (starting temperature 1200 K) at 0.7 K/ps, under 0.3 GPa, and another, PET-MAD, annealed them. VASP, in r²SCAN+rVV10 without spin, then relaxed each glass's atoms and volume at 0 K. The melts were cooled under a load, which was chosen to bring six trial glasses near their measured densities. So fast a quench leaves more disorder than a real glass has, and the composition may really crystallise or unmix.", "cell": "Number 5 of 6. One cell's values scatter about the glass's.", "atoms_in_the_cell": {"As": 8, "Ge": 47, "Se": 45}, "structure": {"method": "A learned potential's quench, last relaxed in r²SCAN+rVV10 by our DFT code.", "cubic_cell_side_angstrom": 13.816, "positions_angstrom": {"As": [[3.33, 11.26, 13.42], [4.32, 7.63, 0.26], [13.62, 10.68, 1.53], [0.15, 1.66, 4.58], [2.48, 8.26, 3.63], [2.11, 7.53, 1.31], [6.25, 11.7, 9.83], [7.93, 0.22, 12.49]], "Ge": [[10.67, 11.53, 0.08], [3.41, 10.31, 11.09], [3.77, 3.55, 1.5], [5.89, 0.03, 11.13], [10.39, 7.19, 0.21], [4.49, 1.34, 0.64], [8.39, 8.54, 9.94], [5.87, 9.59, 5.55], [6.45, 10.81, 0.61], [2.93, 4.27, 8.07], [1.22, 13.72, 3.04], [11.9, 6.0, 4.51], [6.06, 5.56, 3.41], [5.85, 12.73, 7.57], [10.16, 3.19, 3.89], [3.92, 5.26, 13.55], [13.81, 3.56, 2.99], [0.68, 10.03, 3.78], [12.98, 10.1, 5.84], [0.57, 1.7, 10.3], [11.46, 13.05, 10.72], [13.8, 13.15, 0.8], [3.65, 0.58, 12.23], [1.65, 6.75, 10.95], [1.31, 1.73, 6.7], [8.98, 8.57, 3.98], [5.03, 9.51, 9.25], [1.68, 12.87, 12.24], [8.69, 4.79, 11.38], [5.65, 7.79, 2.34], [13.13, 13.79, 9.03], [5.47, 6.09, 10.36], [8.33, 1.13, 6.12], [6.75, 6.68, 6.89], [11.34, 9.55, 1.46], [0.47, 7.16, 7.3], [11.84, 4.43, 11.51], [12.14, 8.41, 10.89], [10.73, 1.34, 12.19], [12.15, 13.72, 5.57], [8.39, 11.65, 12.96], [6.9, 0.8, 0.83], [5.75, 13.22, 4.16], [4.15, 0.66, 8.52], [8.48, 10.99, 10.57], [1.59, 9.64, 0.21], [8.12, 2.44, 2.3]], "Se": [[7.29, 12.61, 2.21], [10.18, 6.53, 2.89], [6.98, 4.54, 1.49], [7.72, 8.75, 1.61], [1.44, 2.91, 1.23], [10.09, 0.69, 4.35], [9.87, 12.22, 9.12], [1.96, 11.92, 4.52], [3.65, 2.18, 6.48], [12.65, 7.42, 13.09], [7.67, 5.28, 5.18], [4.33, 10.87, 7.0], [10.16, 4.55, 13.37], [1.62, 5.19, 12.68], [0.47, 3.33, 8.39], [1.22, 9.36, 7.31], [11.38, 13.64, 0.97], [0.98, 13.27, 7.35], [1.78, 5.54, 6.2], [5.29, 4.29, 11.87], [13.17, 2.3, 12.29], [6.57, 1.79, 4.21], [0.07, 5.96, 3.2], [2.86, 2.31, 10.71], [10.58, 10.37, 3.65], [11.63, 4.12, 5.84], [6.28, 1.65, 9.44], [8.03, 8.63, 7.54], [7.75, 12.47, 6.07], [12.21, 11.18, 12.04], [11.54, 1.11, 7.63], [2.3, 12.04, 9.95], [3.6, 13.67, 2.29], [12.08, 7.67, 6.27], [6.63, 5.03, 8.6], [11.78, 3.04, 2.0], [4.44, 9.69, 3.29], [6.51, 7.99, 11.38], [1.23, 9.05, 11.57], [3.86, 4.63, 3.64], [10.05, 6.9, 10.34], [4.7, 7.44, 6.12], [13.56, 6.32, 9.52], [10.1, 3.1, 10.19], [3.42, 6.92, 9.36]]}}, "density": {"method": "The volume that VASP's r²SCAN+rVV10 gave after the learned potential's quench.", "known_error": "It was about 4% under the measured density in 32 chalcogenide glasses and films.", "g_per_cm3": 4.76}, "thermal_conductivity": {"method": "Calculated by the harmonic theory of Allen and Feldman, in r²SCAN+rVV10 without spin, by our plane-wave PAW DFT code. That relaxed the cell's atoms again at its volume, to 0.003 eV/Å, and found its force constants by perturbation theory, at 300 eV and Γ. They were interpolated to 4×4×4 wavevectors, with the long-ranged forces of the Born charges. A mode's diffusivity sums its couplings to the others by the heat flux, and we gave that sum's delta function a Gaussian's standard deviation of 0.43 meV, which is four spacings of the lower half of the modes. The modes have Bose–Einstein statistics, and the structure is frozen at every temperature. Anharmonicity, the long free paths of sound waves, any electrons' heat and a film's interfaces are left out.", "known_error": "It usually reads low, and it failed its check on changes. For about 35 chalcogenide glasses and films at room temperature, it gave a median of about 0.75 of the measured value, and 0.6 to 1.15 for eight in ten. Most bulk selenides read about 0.7, as did Ge₂Sb₂Te₅, the best-measured film, while one laboratory's films and two Te-rich glasses mostly read high. It followed the changes among bulk Ge–Ga–Se glasses, but among like tellurides it did worse than assuming none. Other temperatures are unchecked, and many such glasses soften or crystallise below 600 K.", "at_300_k_w_per_m_k": 0.211, "along_x_y_and_z_at_300_k_w_per_m_k": [0.203, 0.206, 0.225], "by_temperature_w_per_m_k": {"100 K": 0.186, "150 K": 0.2, "200 K": 0.207, "250 K": 0.21, "300 K": 0.211, "400 K": 0.213, "500 K": 0.214, "600 K": 0.215}}, "dielectric_response": {"method": "Perturbation theory in r²SCAN+rVV10 by our DFT code, on one shifted k-point, with the ions' part from the harmonic modes at Γ. One soft mode can dominate that part in a cell.", "known_error": "These weren't checked against measurements, and defect levels in a quenched cell's gap can inflate them. In 99 chalcogenide cells the electronic constant was a median 6% above that of a method in VASP, and the static one 9%. In this cell, the program warned that the k-points may be too few for this response.", "electronic_dielectric_constant": 12.2, "static_dielectric_constant": 23.2, "mean_born_charges_e": {"As": -0.69, "Ge": 1.98, "Se": -1.94}}, "run_times": ["r²SCAN+rVV10 relaxation, perturbation theory with a field and Allen–Feldman sums in our DFT code (100 atoms): 896 s on 16 vCPUs (AMD EPYC)."]}